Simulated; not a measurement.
{"formula": "BiIn2S4", "space_group": "P4/nnc", "property": "electric field gradients and quadrupole couplings", "method": {"name": "r²SCAN+rVV10", "program": "dft", "known_error": "In our tests on 74 crystals, 83 quadrupole couplings of various elements lay typically 10% from the measured ones, and within 25% four times in five, though small ones can be far off."}, "notes": ["The gradients are for atoms at rest. Vzz is the tensor's principal value of largest size. A coupling is the size of eQVzz/h, for the isotope's tabulated quadrupole moment Q (Stone, IAEA, INDC(NDS)-0833, 2021, and for Bi arXiv:2503.19488). A site's number counts its element's sites in the structure's order. The gradients are calculated with harder PAW data than usual, which can change the gradients at elements other than Bi by about a tenth.", "Spin–orbit coupling is left out, which can move the gradients at and beside Bi and In. In our tests it moved some heavy elements' by next to nothing, and Bi's in Bi₂Se₃ by over half.", "The remaining notes are on the crystal's structure and ground state.", "Without spin–orbit coupling, the gap in r²SCAN+rVV10 of a compound of Pb, Bi or Po can be far wider than the real one, as it is in PbTe and Bi₂Te₃.", "With spin–orbit coupling a gap in r²SCAN+rVV10 is usually too narrow, so it needn't be nearer the real one than the gap without."], "structure": {"origin_choice": 2, "cell": {"a": 7.565, "c": 13.199}, "sites": [["Bi", "4e", 0.25, 0.25, 0.1284], ["In", "4c", 0.25, 0.75, 0.75], ["In", "4d", 0.25, 0.75, 0], ["S", "16k", 0.0797, 0.5724, 0.6256]], "relaxed_in": "r²SCAN+rVV10", "starting_structure": "a guess, made by putting other elements into another crystal's structure, and relaxing or resizing it with learned potentials"}, "values": {"sites": {"Bi": {"Vzz_1e21_V_per_m2": -89.3, "asymmetry": 0.0, "Vzz_axis": "along c", "isotope": "209Bi", "quadrupole_coupling_size_MHz": 911, "highest_NQR_line_MHz": 152}, "In1": {"Vzz_1e21_V_per_m2": -6.3, "asymmetry": 0.04, "isotope": "115In", "quadrupole_coupling_size_MHz": 118, "highest_NQR_line_MHz": 19.6}, "In2": {"Vzz_1e21_V_per_m2": -6.49, "asymmetry": 0.0, "isotope": "115In", "quadrupole_coupling_size_MHz": 121, "highest_NQR_line_MHz": 20.2}, "S": {"Vzz_1e21_V_per_m2": -5.45, "asymmetry": 0.39, "isotope": "33S", "quadrupole_coupling_size_MHz": 9.14, "highest_NQR_line_MHz": 4.68}}}, "ground_state": {"method": "r²SCAN+rVV10", "program": "dft", "energy_above_hull_meV_per_atom": 41, "magnetic_order": "none"}, "notes_on_the_results": {"notes": ["By Löwdin's projections, Bi's p orbital along the axis of Vzz holds 1.04 electrons, and the two across it 0.68 each on average. These counts move charge from anions to cations, so they compare only between sites with like neighbours, and to about 0.03 electron. In our tests such counts followed large changes of a gradient, but not always those of about 10%."]}, "run_times": {"this_property": ["r²SCAN+rVV10 single point with electric field gradients (28 atoms, 75 k-points, 800 eV cutoff): 24 s on 16 vCPUs (AMD EPYC).", "r²SCAN+rVV10 single point (28 atoms, 75 k-points): 19 s on 16 vCPUs (AMD EPYC).", "Together these used 11 vCPU-minutes."]}}